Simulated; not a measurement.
{"formula": "Co2ZnGe", "space_group": "P4/mmm", "property": "altermagnetism and spin splitting", "method": {"name": "r²SCAN", "program": "dft", "known_error": "Its classing of a given order agreed with a second analysis for all 137 antiferromagnets in our tests, so it is as sure as the calculated order and structure."}, "notes": ["The remaining notes are on the crystal's structure and ground state.", "r²SCAN puts the magnetic metals Cr, Fe and Co too low in energy beside many of their compounds, so one that has been made can seem unstable, most of all where that element is among its competing phases.", "r²SCAN can give a metal moments that are too large, or that the real one lacks, and can choose the wrong order."], "caution": "The crystal's structure or ground state is in some doubt; see the notes after the results.", "values": {"is_altermagnet": false, "largest_spin_moment_within_a_sphere_μB": 0.81, "best_other_order_less_best_altermagnet_meV_per_magnetic_atom": -8.9}, "structure": {"cell": {"a": 3.998, "c": 2.901}, "sites": [["Co", "2e", 0, 0.5, 0.5], ["Zn", "1a", 0, 0, 0], ["Ge", "1c", 0.5, 0.5, 0]], "relaxed_in": "r²SCAN", "starting_structure": "a calculated one from the Open Quantum Materials Database"}, "ground_state": {"method": "r²SCAN", "program": "dft", "energy_above_hull_meV_per_atom": 78, "magnetic_order": "antiferromagnetic"}, "notes_on_the_results": {"notes": ["In the calculated order, spins are opposed in half of the Co–Co pairs at 2.83 Å and in none at 2.90 Å. The real crystal's pattern can be another.", "It isn't an altermagnet, since a translation takes one spin's atoms to the other's, which makes the two spins' bands the same at every k-point. Of the orders that were searched, the best altermagnet lies 8.9 meV per Co higher. That compares the best order of each sort on the structure and k-points of the search's rougher runs, and so leaves out what each gains by relaxing.", "The remaining notes are on the crystal's structure and ground state.", "Another structure of this formula, one from the Materials Project in space group Fm-3m, lies 27 meV per atom below the crystal.", "In its magnetic order, a distortion strains the crystal by up to 1.5%, which is averaged out in the structure that is given."]}}